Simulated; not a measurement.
{"formula": "Sc3GaO", "space_group": "Pm-3m", "property": "Bader charges", "method": {"name": "r²SCAN, with Bader's analysis of the density", "program": "our DFT code", "known_error": "In our tests on over 100 crystals, our DFT code's and VASP's mean charges of an element differed by 0.01 e in the median, and by about 0.3 e at most, in perchlorates, where our DFT code's match a calculation with all the electrons."}, "notes": ["A Bader charge is not an oxidation state: in a salt it's usually smaller, and in an alloy it also counts how the atoms share the space.", "Our own script averages the atoms' charges, and gives any maximum of the density on a bond between two like atoms of a non-metal or metalloid to those atoms.", "Electrons between the atoms, as in an electride, count as an atom's unless the density has a maximum there."], "values": {"mean_charges_e": {"Sc": 1.33, "Ga": -2.38, "O": -1.62}, "mean_basin_volumes_Å3": {"Sc": 12.2, "Ga": 33.3, "O": 11.6}}, "structure": {"cell": {"a": 4.337}, "sites": [["Sc", "3c", 0, 0.5, 0.5], ["Ga", "1a", 0, 0, 0], ["O", "1b", 0.5, 0.5, 0.5]], "relaxed_in": "r²SCAN", "starting_structure": "a calculated one, made by putting other elements into a structure from the Materials Project or the Crystallography Open Database and relaxing it with the learned potential PET-OMat"}, "ground_state": {"method": "r²SCAN", "program": "our DFT code", "energy_above_hull_meV_per_atom": 0, "magnetic_order": "none"}, "run_times": {"this_property": ["Our DFT code, r²SCAN single point with Bader charges (5 atoms, 1,024 k-points): 6 s on 4 vCPUs (AMD EPYC)."]}}